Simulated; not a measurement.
{"formula": "Ag6ZnF8", "space_group": "R-3", "property": "band gap under pressure", "method": {"name": "r²SCAN, from cells of slightly less and more volume with the shape and atoms relaxed, at 0 K", "program": "dft", "known_error": "In our tests of r²SCAN on nine mostly stiff crystals without moments, the gap's dE/d ln V was on average 1.0 eV from the measured one and its dE/dP 7 meV per GPa, though a soft crystal's error per GPa can be many times that."}, "notes": ["The remaining notes are on the crystal's structure and ground state.", "r²SCAN puts Cu's and Ag's filled d levels too high, so such a compound's gap is typically 1 to 2 eV too narrow, and can close."], "values": {"gap_slope_with_pressure_meV_per_GPa": -14.5, "gap_slope_with_log_volume_eV": 1.12, "least_direct_gap_slope_with_log_volume_eV": 1.06, "hydrostatic_bulk_modulus_GPa": 77.3}, "structure": {"cell": {"a": 7.089, "c": 14.156}, "sites": [["Ag", "18f", 0.0051, 0.4203, 0.0924], ["Zn", "3a", 0, 0, 0], ["F", "6c", 0, 0, 0.3476], ["F", "18f", 0.027, 0.2453, 0.9175]], "relaxed_in": "r²SCAN", "starting_structure": "a calculated one from the Alexandria database"}, "ground_state": {"method": "r²SCAN", "program": "dft", "energy_above_hull_meV_per_atom": 16, "band_gap_eV": 0.89, "magnetic_order": "none"}, "notes_on_the_results": {"notes": ["With 2% less and more volume (steps of 0.02 in ln V), and the shape and atoms relaxed, the pressure changes by +1.62 and −1.47 GPa, which is a bulk modulus of 77.3 GPa. Each 1% of volume changes a by 0.38% and c by 0.24%.", "The r²SCAN gap changes by −21 meV when squeezed and by +24 meV when stretched, so dE/d ln V is 1.12 eV and dE/dP is −14.5 meV per GPa.", "The least direct gap changes by −20 meV when squeezed and by +22 meV when stretched, so its dE/d ln V is 1.06 eV and its dE/dP is −13.7 meV per GPa."]}, "run_times": {"this_property": ["r²SCAN relaxation in a fixed cell, 5 runs (15 atoms, 6×6×6 k-mesh): from 9 s (1 step) to 21 s (5 steps) on 16 vCPUs (AMD EPYC), summing to 66 s.", "r²SCAN single point with band energies, 3 runs (15 atoms, 5×5×5 k-mesh, bands at 30 k-points): 14 to 15 s each on 4 vCPUs (AMD EPYC), summing to 44 s.", "Together these used 21 vCPU-minutes."]}}